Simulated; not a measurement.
{"formula": "Zn(BF4)2", "space_group": "C2/c", "property": "large polarons", "method": {"name": "r²SCAN+rVV10, by Fröhlich's model and Feynman's solution of it, from the band masses, the Born charges and the vibrations at Γ, with the response to a field in r²SCAN", "program": "dft", "known_error": "In our tests on six simple semiconductors and halides, the electrons' coupling lay within 20% of the value that follows from measurements in five (listed by Devreese, arXiv:cond-mat/0004497) and was half of it in CuCl (whose measured phonon we took from memory), and holes, edges of d or f bands and compounds of Pb, Bi or Po weren't tested."}, "notes": ["Masses are in electron masses, at the polar phonons' energy from each band edge, and α is the Fröhlich coupling. The model leaves out short-range forces, which can trap a carrier whatever its α.", "Here k is in the reciprocal vectors of the cell that is given.", "The remaining notes are on the crystal's structure and ground state.", "The gap of a halide in r²SCAN+rVV10 is typically 25 to 35% too narrow, by our tests."], "caution": "The crystal's structure or ground state is in some doubt; see the notes after the results.", "structure": {"cell": {"a": 12.189, "b": 6.234, "c": 8.811, "beta": 131.39}, "sites": [["Zn", "4e", 0, -0.0259, 0.25], ["B", "8f", 0.0929, 0.258, 0.537], ["F", "8f", 0.0534, 0.2255, 0.1468], ["F", "8f", 0.096, 0.2344, 0.7019], ["F", "8f", 0.1675, 0.0789, 0.5389], ["F", "8f", 0.1484, 0.4477, 0.5459]], "relaxed_in": "r²SCAN+rVV10", "starting_structure": "a calculated one from the Alexandria database"}, "values": {"electron_frohlich_coupling": 4.55, "electron_polaron_binding_meV": 236, "electron_polaron_mass_m_e": 2.6, "hole_frohlich_coupling": null, "hole_polaron_binding_meV": null, "hole_polaron_mass_m_e": null, "mean_longitudinal_polar_phonon_meV": 49}, "ground_state": {"method": "r²SCAN+rVV10", "program": "dft", "energy_above_hull_meV_per_atom": 40, "magnetic_order": "none"}, "notes_on_the_results": {"notes": ["ε∞ is 1.91 and ε₀ is 3.81, and 1/ε∞ − 1/ε₀, as a mean over directions, is 0.261. The longitudinal polar modes that screen most lie between 9 and 160 meV. One mean stands for them only roughly.", "Electrons, at Γ: the conductivity mass is 0.84, and α uses ⟨√m⟩² = 0.84. Summed over the polar modes, α is 4.55, and with a mean phonon of 48 meV the length √(ħ/2mω) is 9.7 Å. The polaron is bound by 236 meV, and its mass is 2.6.", "Holes, at Γ: the conductivity mass is 5.5, and α uses ⟨√m⟩² = 6.1. Summed over the polar modes, α is 11.80, and with a mean phonon of 50 meV the length √(ħ/2mω) is 3.5 Å. The polaron is bound by 887 meV, and its mass is 3000. With the band's anisotropy, the coupling is taken to add to the polaron's mass as α = 13.82 would in a round band. By direction and band, the masses run from about 3.2 to 11 or more, so one mass stands for them only roughly. The polaron's binding and mass are unsure, since so strongly coupled a carrier may well trap itself and hop, which a large polaron's model doesn't describe. None of these numbers for the holes counts as a value, since in r²SCAN+rVV10 another valley at the zone-boundary point k = (0.5, 0.5, −0.5), or a flat stretch of the band, lies within 0.05 eV of their edge, and the model leaves that out.", "The remaining notes are on the crystal's structure and ground state.", "The crystal lies 40 meV per atom above another structure of this formula, one from our own calculations in space group P-3."]}, "run_times": {"this_property": ["r²SCAN+rVV10 finite-difference Γ-point phonons with their ground state (22 atoms, 45 k-points): 1.9 min on 16 vCPUs (AMD EPYC).", "r²SCAN DFPT permittivity and Born charges with their ground state (22 atoms, 45 k-points, further k-points of its own for the field's response): 13 s on 16 vCPUs (AMD EPYC).", "r²SCAN+rVV10 single point with band energies (22 atoms, 45 k-points, bands at 105 k-points): 13 s on 16 vCPUs (AMD EPYC).", "r²SCAN+rVV10 single point with band energies, 3 runs (22 atoms, 45 k-points, bands at 7 k-points): 9 to 11 s each on 4 vCPUs (AMD EPYC), summing to 30 s.", "Together these used 40 vCPU-minutes."]}}